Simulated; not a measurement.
{"conductor": "CoSi2 (fluorite)", "grain_boundary": "asymmetric 61.9° boundary (1 -5 5)/(-7 -1 1) (Σ17)", "guest": "H", "series": ["3.96 guests per nm² at the asymmetric 61.9° boundary (1 -5 5)/(-7 -1 1) (Σ17) of CoSi2 (fluorite)"], "method_of_the_energies": "Plane-wave PAW DFT in our DFT code, at 0 K, without vibrations or spin–orbit coupling. The periodic cell has 242 atoms, and two boundaries about 15 Å apart, which an inversion makes alike. r²SCAN relaxed its atoms (to 0.015 eV/Å, on a coarser mesh, and without the program's test for saddles) and its third vector. The energies are single points on a mesh of 20 k-points in the whole zone, in a single layer along the normal, with a Gaussian smearing of 0.15 eV extrapolated to none, and with the search for lower electronic states on. Those in PBEsol and RPBE are on r²SCAN's structures, scaled evenly to each method's own bulk volume. The plane waves fade out smoothly around 540 eV in r²SCAN, 510 eV in PBEsol and 510 eV in RPBE. The segregation energy is the mean cost of moving a guest to the boundary from the perfect crystal, so a negative one favours the boundary. In the perfect crystal the guest is taken as an added atom, and has the lowest of 2 forms that r²SCAN relaxed, in holes that a learned potential proposed. That cell is fixed, and has 144 sites and 80 k-points. Any of the host's formula units that are gained or lost count at the bulk's energy. The clean boundary has the same cutoffs and k-points.", "method_of_the_resistance": "Landauer transmission at zero bias between two semi-infinite perfect crystals, from plane-wave PAW DFT in our DFT code, in r²SCAN, PBEsol and LAK (the meta-GGA of Lebeda, Aschebrock and Kümmel), all on one structure. The junction's potential comes from a slab of 361 atoms, with about 15 Å or more of each crystal, k-points that span 38 Å or more, a Gaussian smearing of 0.1 eV and no search for lower electronic states. Each crystal's potential comes from a bulk run of its own. The plane waves fade out smoothly around 540 eV in r²SCAN, 510 eV in PBEsol and 570 eV in LAK. The conductance per area, G, is averaged over the electrons' energies at 300 K, with the atoms at rest, and is summed over 58 inequivalent k-points in r²SCAN, on a fixed mesh of 14×8. With G₁ and G₂ the perfect crystals' ballistic conductances, the specific resistance is 1/G − (1/G₁ + 1/G₂)/2, a formula that takes the arriving electrons' directions to be randomised. 1 fΩ m² is 10⁻¹⁵ Ω m². The junction is one boundary of the periodic cell, cut midway to the next on each side, and not relaxed again. The program's second, refined self-consistent run was left out.", "structure_found_by": "The clean boundary is the lowest that r²SCAN relaxed after a search on learned potentials. Each of its repeats was given 4 guests. 4 independent searches, and one more from their best, made 8,896 trials on the learned PET-MAD-XS, many with annealing, that varied the guests' places and the host's atoms. The learned PET-MAD ranked the best, and another learned potential annealed the lowest again. r²SCAN relaxed 17 candidates, and this is the lowest that ended soundly, as the relaxation's mesh ranked them. No larger repeat was tried, and the search kept the boundary to a layer about 10 Å thick. The host could rebuild, so the added resistance includes any change of the host's own form, and the segregation energy any gain that the clean boundary's search had missed.", "tests": "For three lone O and C atoms at such boundaries in Ru and Cu, finer meshes at the boundary changed the segregation energy by at most 0.025 eV (2.5%). A finer sum over k-points, with 15 Å of each crystal in place of 11, changed the added resistance by at most 3% of itself. Thicker grains weren't tested with a guest. Without one, grains about 1.7 times as thick changed the resistance by 7% in MoSi2, by 4% in Cu and by under 2% in seven other conductors. On 15 ordered grain boundaries in 11 conductors, 25 Å of each crystal in the slab changed the resistance by at most 0.5%. As a second code, SIESTA with TBtrans repeated 21 of our smaller general boundaries and faults in PBEsol, on the same structures and by the same formula. Of those, 9 had guests, and all were drawn at random. Our DFT code's whole resistance differed from SIESTA's by a median 0.9%, and by at most 19%.", "lab_check": "We found no usable measurement of what a known amount of an impurity adds to a boundary's resistance. On elemental metals' clean boundaries this method missed its lab check, as in earlier studies, since real polycrystals resisted up to several times as much. These energies haven't been compared with measurements.", "geometry": {"chosen": "At random, from the boundaries with unlike planes on the two sides that fit a small periodic cell, are turned by over 15° and lie over 10° from a symmetric one, leaving out those near Σ3 to Σ11. It stands for a general boundary, but isn't a draw from a real film's.", "lower grain": {"plane": "(1 -5 5)", "along_x": "[0 -1 -1]"}, "upper grain": {"plane": "(-7 -1 1)", "along_x": "[0 -1 -1]"}, "disorientation_deg": 61.9, "that_smallest_equivalent_rotation's_axis_from_the_boundary's_normal_deg": 37, "sigma": 17, "largest_strain_of_either_grain_in_the_plane_percent": 0.0, "r²SCAN_lattice_constants_A": [5.316, 5.316, 5.316]}, "doubts": ["Some of these results are doubtful; see the notes after them."], "guests_per_nm2": 3.96, "segregation_energy_eV": {"r²SCAN": -0.67, "PBEsol": -0.59, "RPBE": -0.58}, "resistance": {"r²SCAN": {"specific_resistance_fOhm_m2": 2.7, "conductance_per_fOhm_m2": 0.2526, "perfect_crystal's_ballistic_conductance_per_fOhm_m2": {"lower grain": 0.8, "upper grain": 0.792}, "percent_of_channels_reflected": {"lower grain": 68.4, "upper grain": 68.1}, "percent_that_must_reflect_for_want_of_a_channel_at_the_same_wavevector_of_this_cell": {"lower grain": 6.0, "upper grain": 5.0}, "change_in_the_resistance_on_every_other_k_point_percent": 0.4}, "PBEsol": {"specific_resistance_fOhm_m2": 2.61, "conductance_per_fOhm_m2": 0.2596, "perfect_crystal's_ballistic_conductance_per_fOhm_m2": {"lower grain": 0.806, "upper grain": 0.801}, "percent_of_channels_reflected": {"lower grain": 67.8, "upper grain": 67.6}, "percent_that_must_reflect_for_want_of_a_channel_at_the_same_wavevector_of_this_cell": {"lower grain": 6.0, "upper grain": 5.0}, "change_in_the_resistance_on_every_other_k_point_percent": 0.2}, "LAK": {"specific_resistance_fOhm_m2": 2.83, "conductance_per_fOhm_m2": 0.2444, "perfect_crystal's_ballistic_conductance_per_fOhm_m2": {"lower grain": 0.796, "upper grain": 0.784}, "percent_of_channels_reflected": {"lower grain": 69.3, "upper grain": 68.8}, "percent_that_must_reflect_for_want_of_a_channel_at_the_same_wavevector_of_this_cell": {"lower grain": 6.0, "upper grain": 5.0}, "change_in_the_resistance_on_every_other_k_point_percent": 0.6}}, "its_range_across_methods_as_percent_of_their_mean": 8.1, "resistivity_that_one_such_boundary_across_a_line_every_10_nm_would_add_uOhm_cm": {"r²SCAN": 27.0, "PBEsol": 26.1, "LAK": 28.3}, "the_clean_boundary": {"r²SCAN_energy_J_m2": 1.13, "specific_resistance_fOhm_m2": {"r²SCAN": 2.97, "PBEsol": 2.86, "LAK": 3.09}}, "added_resistance": {"fOhm_m2": {"r²SCAN": -0.26, "PBEsol": -0.25, "LAK": -0.26}, "as_percent_of_the_clean": {"r²SCAN": -8.9, "PBEsol": -8.8, "LAK": -8.5}, "agreement": "Every method has the resistance fall.", "fOhm_m2_on_every_other_k_point": {"r²SCAN": -0.3, "PBEsol": -0.3, "LAK": -0.28}}, "the_boundary": {"about": "In r²SCAN, against the perfect crystal with as many atoms. An atom is disturbed if its dozen or so nearest neighbours lie, as a root mean square, over 0.23 Å from their places on either side, where one of the wrong element counts as missing. Those counts, the distances and the holes are of the host's atoms alone. A guest's neighbours reach to 1.25 times its shortest bond to another element, allowing for the atoms' sizes.", "guests": [{"height_over_the_boundary's_plane_A": -2.2, "neighbours_A": [["Co", 1.59], ["Si", 1.71], ["Co", 1.89]], "Voronoi_volume_A3": 8.6}, {"height_over_the_boundary's_plane_A": -2.2, "neighbours_A": [["Co", 1.58], ["Si", 1.71], ["Co", 1.9]], "Voronoi_volume_A3": 8.6}, {"height_over_the_boundary's_plane_A": 1.7, "neighbours_A": [["Co", 1.6], ["Si", 1.68]], "Voronoi_volume_A3": 11.8}, {"height_over_the_boundary's_plane_A": 1.7, "neighbours_A": [["Co", 1.59], ["Si", 1.68]], "Voronoi_volume_A3": 11.7}], "the_guest_in_the_bulk": {"sort": "an added atom", "neighbours_A": [["Co", 1.45]], "Voronoi_volume_A3": 8.7}, "with_the_guests": {"repeat's_area_A2": 100.9, "excess_volume_A3_per_A2": 0.24, "disturbed_atoms_per_nm2": 62.4, "thickness_of_their_layer_A": 9.0, "change_in_pairs_within_2.48_A_per_nm2": {"Si–Si": 4.0, "Si–Co": -13.9, "Co–Co": 0.0}, "shortest_distances_A": {"Si–Si": {"here": 2.29, "in_the_bulk": 2.66}, "Si–Co": {"here": 2.19, "in_the_bulk": 2.3}, "Co–Co": {"here": 2.56, "in_the_bulk": 3.76}}, "roomiest_hole's_distance_to_its_atoms_A": {"here": 2.3, "in_the_bulk": 2.3}}, "clean": {"repeat's_area_A2": 100.9, "excess_volume_A3_per_A2": 0.18, "disturbed_atoms_per_nm2": 66.4, "thickness_of_their_layer_A": 9.1, "change_in_pairs_within_2.48_A_per_nm2": {"Si–Si": 5.9, "Si–Co": -12.9, "Co–Co": 0.0}, "shortest_distances_A": {"Si–Si": {"here": 2.29, "in_the_bulk": 2.66}, "Si–Co": {"here": 2.17, "in_the_bulk": 2.3}, "Co–Co": {"here": 2.54, "in_the_bulk": 3.76}}, "roomiest_hole's_distance_to_its_atoms_A": {"here": 2.3, "in_the_bulk": 2.3}}}, "structure": {"repeat_in_the_plane_A": [[7.5173, 0.0, 0.0], [1.8793, 13.4211, 0.0]], "lower_crystal": {"fills_the_heights_below_A": 0.0, "vectors_A": [[-3.7586, 0.0, 0.0], [-1.8793, -13.4211, 0.0], [0.0, 5.2632, 0.7443]], "atoms_A": [["Co", 7.517, 10.79, -0.372], ["Si", 5.638, 12.105, -0.186], ["Si", 1.879, 14.737, 0.186]]}, "atoms_between_A": [["Si", 3.763, 1.331, 0.225], ["Si", 7.516, 1.333, 0.225], ["Co", 5.638, 2.681, 0.438], ["Co", 1.882, 2.677, 0.456], ["Si", 7.52, 4.001, 0.709], ["Si", 3.756, 4.005, 0.711], ["Si", 3.761, 6.566, 1.001], ["Si", 7.52, 6.556, 1.004], ["Co", 5.649, 7.877, 1.022], ["Co", 1.873, 7.879, 1.027], ["Si", 3.761, 9.195, 1.208], ["Si", 7.518, 9.216, 1.222], ["Si", 7.519, 11.825, 1.569], ["Si", 3.76, 11.78, 1.618], ["Co", 1.891, 13.099, 1.856], ["Co", 5.627, 13.098, 1.859], ["Si", 5.638, 1.006, 2.013], ["Si", 1.879, 1.012, 2.03], ["Si", 5.639, 3.701, 2.48], ["Si", 1.882, 3.705, 2.493], ["Si", 5.643, 6.478, 2.843], ["Si", 1.876, 6.477, 2.847], ["Co", 3.761, 5.114, 2.873], ["Co", 7.518, 5.094, 2.873], ["Si", 5.622, 9.064, 2.902], ["Si", 1.904, 9.066, 2.907], ["Co", 7.521, 10.34, 3.29], ["Co", 3.765, 10.227, 3.364], ["Si", 1.903, 11.583, 3.535], ["Si", 5.622, 11.582, 3.541], ["Si", 7.525, 0.658, 3.92], ["Si", 3.758, 0.656, 3.927], ["Co", 5.638, 1.945, 4.077], ["Co", 1.885, 1.955, 4.105], ["Si", 3.763, 3.229, 4.191], ["Si", 7.517, 3.221, 4.196], ["H", 6.546, 9.087, 4.337], ["H", 8.491, 9.098, 4.341], ["Si", 3.757, 6.61, 4.59], ["Si", 7.522, 6.588, 4.596], ["Co", 5.656, 7.888, 4.855], ["Co", 1.864, 7.891, 4.863], ["Si", 7.519, 11.308, 5.339], ["Si", 3.763, 11.296, 5.343], ["Si", 5.641, 0.478, 5.779], ["Co", 3.767, 4.762, 5.8], ["Co", 7.512, 4.762, 5.804], ["Co", 1.891, 12.526, 5.82], ["Si", 5.641, 3.458, 5.823], ["Si", 1.884, 0.514, 5.824], ["Si", 1.883, 3.467, 5.852], ["Co", 5.632, 12.526, 5.855], ["Si", 3.753, 8.868, 6.034], ["Si", 5.629, 6.021, 6.23], ["Si", 7.522, 8.761, 6.242], ["Si", 1.89, 6.021, 6.255], ["Si", 1.877, 10.455, 6.871], ["Si", 5.638, 10.473, 6.892], ["Co", 5.603, 8.299, 7.385], ["Co", 1.908, 8.274, 7.43], ["Si", 7.512, 0.584, 7.599], ["Si", 3.777, 0.574, 7.626], ["Si", 5.64, 2.302, 7.798], ["Si", 1.884, 2.366, 7.894], ["Si", 3.761, 4.412, 8.025], ["Si", 7.533, 4.408, 8.025], ["H", 7.835, 12.054, 8.211], ["H", 3.467, 12.038, 8.215], ["Co", 1.886, 11.972, 8.465], ["Co", 5.626, 11.963, 8.503], ["Si", 5.635, 6.315, 8.612], ["Si", 1.893, 6.208, 8.651], ["Si", 7.518, 8.029, 8.853], ["Si", 3.76, 8.032, 8.88], ["Co", 7.493, 2.301, 9.087], ["Co", 3.787, 2.311, 9.091], ["Si", 5.633, 9.802, 9.313], ["Si", 1.886, 9.795, 9.331], ["Co", 5.642, 4.08, 9.512], ["Si", 7.494, 11.663, 9.813], ["Co", 7.493, 5.88, 9.822], ["Si", 3.778, 11.665, 9.827], ["Co", 3.796, 5.876, 9.843], ["Si", 3.764, 0.134, 10.148], ["Si", 7.519, 0.134, 10.164], ["Si", 1.881, 1.961, 10.48], ["Si", 5.642, 1.876, 10.503], ["Co", 7.522, 9.531, 10.58], ["Co", 3.756, 9.539, 10.601], ["Si", 7.597, 3.798, 10.872], ["Si", 3.685, 3.796, 10.878], ["Si", 1.881, 5.64, 11.21], ["Si", 5.646, 5.711, 11.271], ["Co", 3.763, 13.286, 11.403], ["Co", 7.52, 13.246, 11.42], ["Si", 7.52, 7.463, 11.578], ["Si", 3.767, 7.463, 11.58], ["Si", 5.642, 9.312, 11.938], ["Si", 1.878, 9.31, 11.943], ["Co", 5.644, 3.546, 12.062], ["Co", 1.881, 3.52, 12.159], ["Si", 7.522, 11.114, 12.332], ["Si", 3.767, 11.14, 12.333], ["Si", 5.636, 12.994, 12.72], ["Si", 1.887, 12.994, 12.723], ["Co", 1.884, 7.203, 12.866], ["Co", 5.645, 7.231, 12.905], ["Si", 5.644, 1.433, 13.081], ["Si", 1.888, 1.422, 13.103], ["Si", 3.78, 3.257, 13.442], ["Si", 7.502, 3.256, 13.444], ["Co", 1.889, 10.884, 13.62], ["Co", 5.641, 10.883, 13.626], ["Si", 5.645, 5.104, 13.807], ["Si", 1.89, 5.103, 13.824], ["Si", 3.759, 6.947, 14.195], ["Si", 7.529, 6.947, 14.196], ["Co", 7.511, 1.162, 14.39], ["Co", 3.779, 1.161, 14.394], ["Si", 1.893, 8.778, 14.56], ["Si", 5.644, 8.793, 14.581]], "upper_crystal": {"fills_the_heights_above_A": 14.754, "vectors_A": [[-3.7586, 0.0, 0.0], [1.8794, -13.4211, 0.0], [0.0, 3.6842, 0.7443]], "atoms_A": [["Co", 5.646, 9.834, 18.848], ["Si", 3.766, 10.098, 17.545], ["Si", 0.008, 10.624, 14.94]]}}, "notes_on_the_results": {"doubts": ["Atoms in the middle between the two boundaries lie up to 0.2 Å from the crystal's sites, so the junction is strained where it meets the perfect crystals, and a longer cell may give other values.", "In r²SCAN, PBEsol and LAK: a crystal's potential in the slab strays from its bulk's by over 0.15 eV somewhere, so the slab may be too short."]}, "run_times": ["search for the boundary's low forms, on the learned potentials PET-MAD-XS and PET-MAD, 5 runs: 6,075 to 6,151 s each on 32 vCPUs (AMD EPYC, Intel Xeon).", "anneals by molecular dynamics, and relaxations with a learned potential, and not DFT (242 atoms): 672 s on one shared H100.", "r²SCAN relaxation of a form of the boundary, in our DFT code, 17 runs (242 atoms): 175 to 936 s each on 16 vCPUs (AMD EPYC, AMD EPYC 9755, Intel Xeon, Intel Xeon 6975P-C, Intel Xeon Platinum 8488C).", "r²SCAN single points of the grains' perfect crystals, in our DFT code (3 atoms): 8 s on one H200.", "r²SCAN relaxation of the clean boundary, in our DFT code (234 atoms): 9 s on one H200.", "relaxations of the guest in the perfect crystal's holes, on the learned potential PET-MAD (145 atoms): 185 s on 32 vCPUs (Intel Xeon).", "r²SCAN relaxation of the guest in the perfect crystal, in our DFT code, 2 runs (145 atoms): 11 to 12 s each on one H100.", "r²SCAN single point of the perfect supercell, in our DFT code, 2 runs (144 atoms): 8 to 59 s each on one H200.", "r²SCAN single point of the guest in the perfect crystal, in our DFT code (145 atoms): 65 s on one H100.", "PBEsol relaxation of the bulk, in our DFT code (3 atoms): 7 s on 16 vCPUs (AMD EPYC).", "PBEsol single point of the guest in the perfect crystal, in our DFT code (145 atoms): 39 s on one H100.", "PBEsol single point of the perfect supercell, in our DFT code (144 atoms): 26 s on one H200.", "RPBE relaxation of the bulk, in our DFT code (3 atoms): 10 s on 16 vCPUs (AMD EPYC).", "RPBE single point of the guest in the perfect crystal, in our DFT code (145 atoms): 41 s on one H100.", "RPBE single point of the perfect supercell, in our DFT code (144 atoms): 36 s on one H200.", "r²SCAN single point of the bicrystal with its guests, in our DFT code (242 atoms): 77 s on one H100.", "r²SCAN single points of the grains' perfect crystals, in our DFT code (3 atoms): 17 s on one H100.", "PBEsol single point of the bicrystal with its guests, in our DFT code (242 atoms): 26 s on one H100.", "PBEsol single points of the grains' perfect crystals, in our DFT code (3 atoms): 12 s on one H100.", "RPBE single point of the bicrystal with its guests, in our DFT code (242 atoms): 28 s on one H100.", "RPBE single points of the grains' perfect crystals, in our DFT code (3 atoms): 12 s on one H100.", "r²SCAN single point of the bicrystal, in our DFT code (234 atoms): 55 s on one H100.", "PBEsol single point of the bicrystal, in our DFT code (234 atoms): 28 s on one H100.", "RPBE single point of the bicrystal, in our DFT code (234 atoms): 45 s on one H100.", "r²SCAN transmission in our DFT code, 2 runs (357 to 361 atoms): 184 to 192 s each on one H100.", "PBEsol transmission in our DFT code, 2 runs (357 to 361 atoms): 174 to 178 s each on one H100.", "LAK transmission in our DFT code, 2 runs (357 to 361 atoms): 190 to 200 s each on one H100.", "r²SCAN relaxation of the boundary with its guests taken out again, in our DFT code (234 atoms): 15 s on one H100."]}